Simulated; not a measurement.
{"formula": "Tl3Cu2PdF9", "space_group": "C2", "property": "orbital make-up of the electronic states", "method": {"name": "r²SCAN+U (U = 3 eV on Cu), with Löwdin's projections of the states", "program": "our DFT code", "known_error": "In our tests on eleven compounds of Cr to Ni, VASP's U, which acts on other orbitals than our DFT code's, gave the d states 1 to 9 points more of the valence edge, in one made the lowest empty state another band's, and moved the d states' centre up by up to 0.4 eV and the anion's p down by up to 0.6 in the five where those were compared, while another choice of orbitals often changes a share by 10 to 60% of itself."}, "notes": ["Our DFT code projects the states on free atoms' orbitals, made orthogonal by Löwdin's method, and our own script averages over energy, so counts and shares are approximate.", "A shell's centre is the mean energy of the middle 80% of its filled states, over all its element's atoms, and its marks are the means around their 10% and 90% points. Its count includes its share of the bonds, so a formally empty shell has one too.", "What a shell has below the lowest energy that is counted, as in the 2s bands of N, O and F, is left out, so its count can be short.", "Energies are from the valence-band top, and states are counted down to −12 eV, or −17 for Tl 6s. A shell may have gaps between its marks, so its centre is a mean and needn't be a level. Weight in a distant band can pull a mark far out, and the centre too.", "The U lowers the filled states of the shell that it acts on and raises the empty ones, so these figures depend on its size.", "The shares of the highest filled and the lowest empty state are means over any states that are degenerate with them. Those within 0.3 eV can differ, since a flatter band nearby can outweigh that state.", "The rest of the states lies in shells that aren't named, such as most elements' outer s, or in no orbital, as between the atoms. Most metals' empty p shells aren't projected on, so their neighbours' counts and shares take in part of that weight.", "These states are calculated without spin–orbit coupling, which would split Tl 6p.", "The remaining notes are on the crystal's structure and ground state.", "r²SCAN+U can choose the wrong magnetic order, or give one to a crystal that really has none.", "Where Cu is beyond divalent, the gap and the moments can be false: r²SCAN with a U gave both to LaCuO₃, whose films are paramagnetic metals (Wang et al., arXiv:2504.07369, 2025).", "With a U, an order of the d orbitals can distort a crystal far more than it really does."], "caution": "The crystal's structure or ground state is in some doubt; see the notes after the results.", "values": {"filled_shells": {"Tl 6s": {"electrons_per_atom": 1.9, "centre_eV": -2.29, "lower_mark_eV": -5.4, "upper_mark_eV": -0.6}, "Tl 6p": {"electrons_per_atom": 0.5, "centre_eV": -3.71, "lower_mark_eV": -5.3, "upper_mark_eV": -1.6}, "Cu 3d": {"electrons_per_atom": 9.1, "centre_eV": -3.56, "lower_mark_eV": -5.9, "upper_mark_eV": -1.8}, "Pd 4d": {"electrons_per_atom": 8.3, "centre_eV": -1.83, "lower_mark_eV": -5.2, "upper_mark_eV": -0.5}, "F 2p": {"electrons_per_atom": 5.7, "centre_eV": -3.57, "lower_mark_eV": -5.6, "upper_mark_eV": -1.6}}, "shares_within_0.3_eV_of_the_valence_band_top_percent": {"F 2p": 41, "Pd 4d": 38, "Cu 3d": 17, "the rest": 3}, "shares_within_0.3_eV_of_the_conduction_band_bottom_percent": {"Cu 3d": 39, "Pd 4d": 37, "F 2p": 16, "Tl 6p": 1, "the rest": 6}, "shares_of_the_highest_filled_state_percent": {"F 2p": 43, "Pd 4d": 38, "Cu 3d": 16, "the rest": 3}, "shares_of_the_lowest_empty_state_percent": {"Pd 4d": 56, "Cu 3d": 21, "F 2p": 12, "Tl 6p": 2, "the rest": 9}}, "structure": {"cell": {"a": 10.113, "b": 6.002, "c": 7.268, "beta": 92.19}, "sites": [["Tl", "2a", 0, 0, 0], ["Tl", "4c", 0.1685, 0.4814, 0.6684], ["Cu", "4c", 0.1626, 0.4927, 0.1622], ["Pd", "2b", 0, 0.9716, 0.5], ["F", "2a", 0, 0.5054, 0], ["F", "4c", 0.0794, 0.2247, 0.3315], ["F", "4c", 0.0879, 0.715, 0.3184], ["F", "4c", 0.1782, 0.9849, 0.6765], ["F", "4c", 0.2387, 0.279, 0.0061]], "relaxed_in": "r²SCAN+U (U = 3 eV on Cu)", "starting_structure": "a calculated one from the Alexandria database"}, "ground_state": {"method": "r²SCAN+U", "program": "our DFT code", "energy_above_hull_meV_per_atom": 13, "magnetic_order": "antiferromagnetic"}, "notes_on_the_results": {"notes": ["The remaining notes are on the crystal's structure and ground state.", "The crystal's relaxation began in space group P-3m1 with 15 atoms in the primitive cell, and didn't keep that symmetry.", "The electrons with a U may settle in several states, and this is the lowest that a search found in this cell.", "The crystal has moments on Pd, which has no U, and in our tests on such compounds the gap in r²SCAN+U was typically a third of HSE06's."]}, "run_times": {"this_property": ["Our DFT code, r²SCAN+U single point with density of states (30 atoms, 75 k-points, 484-point k-mesh for the density of states, spin-polarised): 7.5 min on 16 vCPUs (Intel Xeon)."]}}